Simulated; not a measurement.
{"formula": "CuScW2O8", "space_group": "P-1", "property": "relaxed structure and formation energy", "method": {"name": "r²SCAN", "program": "dft", "known_error": "On oxides and halides in our tests, it missed measured formation enthalpies by 0.07 eV per atom and volumes by 1% on average. Its competing phases and elements may have used any of our builds. Put on one zero, their energies agreed within 0.13 meV per atom in nine of ten, but about one magnetic run in fifty ended in another state."}, "notes": ["A learned potential took the relaxation's first steps, and DFT finished it. No distortion of lower symmetry was looked for, except any that an order of spins or orbitals brings, so the crystal may be unstable against one.", "The values with spin–orbit coupling rest on a further run, with no atom moved. All the others leave it out.", "The hull is built from a list of measured and predicted phases of these elements, in the same method. Most of those were relaxed by a learned potential and then loosely by DFT, which in a few left the potential's cell as it was.", "In our tests the cohesive energies of 22 transition metals missed by 0.4 eV per atom on average, and a compound carries its elements' errors in proportion.", "A label such as O1 counts that element's sites, in the structure's order.", "The formation energy is relative to fcc Cu, hcp Sc (ferromagnetic in r²SCAN, unlike the real metal; the moments lower that metal by about 40 meV per Sc atom), bcc W and O₂ molecules.", "r²SCAN binds monovalent Cu in oxides too weakly against divalent Cu and the metal, by about 0.1 eV for each Cu atom in our test against measurement. So it makes Cu₂O unstable against CuO and Cu, though the real one is stable.", "r²SCAN puts Cu's and Ag's filled d levels too high, so such a compound's gap is typically 0.8 to 1.5 eV too narrow, and can close."], "values": {"formation_energy_eV_per_atom": -2.401, "energy_above_hull_meV_per_atom": 28, "cohesive_energy_eV_per_atom": 6.28, "band_gap_eV": 1.1, "gap_is_direct": false, "least_direct_gap_eV": 1.26, "density_g_per_cm3": 7.02, "volume_Å3_per_atom": 11.91, "magnetic_order": "none", "formation_energy_with_spin_orbit_eV_per_atom": -2.392, "band_gap_with_spin_orbit_eV": 1.08, "least_direct_gap_with_spin_orbit_eV": 1.24, "dimensions_of_bonding": 3, "is_polar": false, "nearest_neighbours_Å": {"W–O": 1.78, "Cu–O": 1.82, "Sc–O": 2.1}, "neighbours": {"Cu": "6 O (2 at 1.82, 2 at 2.56 and 2 at 2.70 Å, the nearest two 180° apart) [2 more O at 3.12 Å]", "Sc": "6 O (2 at 2.10, 2 at 2.15 and 2 at 2.16 Å) [ScO₆ octahedron, angles 81 to 99°]", "W": "6 O at 1.78 to 2.21 Å [WO₆ octahedron, uneven bonds, angles 72 to 105°]", "O1": "2 W at 1.97 and 2.13 Å, 1 Sc at 2.16 Å and 1 Cu at 2.70 Å", "O2": "1 W at 1.78 Å, 1 Sc at 2.15 Å (W–O–Sc 143°) and 1 Cu at 2.56 Å", "O3": "1 W at 1.78 Å and 1 Sc at 2.10 Å (W–O–Sc 137°)", "O4": "1 Cu at 1.82 Å and 2 W at 1.86 and 2.21 Å"}, "shortest_distances_of_other_pairs_Å": {"W–W": 3.29, "Cu–W": 3.29, "Sc–W": 3.61, "Cu–Sc": 3.81}, "lowest_mixture_of_other_formulas": [{"formula": "Sc2W3O12", "space_group": "Pbcn", "share_of_atoms": 0.708, "formation_energy_eV_per_atom": -2.795, "structure_is_from": "the Materials Project"}, {"formula": "WO3", "space_group": "Pbcn", "share_of_atoms": 0.167, "formation_energy_eV_per_atom": -2.313, "structure_is_from": "the Materials Project"}, {"formula": "CuO", "space_group": "C2/c", "share_of_atoms": 0.083, "formation_energy_eV_per_atom": -0.771, "structure_is_from": "the Materials Project"}, {"formula": "Cu", "share_of_atoms": 0.042}], "energy_above_that_mixture_meV_per_atom": 28}, "structure": {"cell": {"a": 4.983, "b": 5.815, "c": 5.874, "alpha": 69.3, "beta": 65.46, "gamma": 89.54}, "sites": [["Cu", "1a", 0, 0, 0], ["Sc", "1e", 0.5, 0.5, 0], ["W", "2i", 0.2581, 0.8197, 0.4863], ["O", "2i", 0.1678, 0.1767, 0.2967], ["O", "2i", 0.2521, 0.6954, 0.251], ["O", "2i", 0.2784, 0.5617, 0.7531], ["O", "2i", 0.343, 0.0324, 0.7026]], "relaxed_in": "r²SCAN", "before_relaxation": {"source": "a calculated one from the Alexandria database", "space_group": "P-1", "cell": {"a": 5.13, "b": 5.9, "c": 5.915, "alpha": 70.11, "beta": 65.09, "gamma": 89.48}, "sites": [["Cu", "1a", 0, 0, 0], ["Sc", "1e", 0.5, 0.5, 0], ["W", "2i", 0.2559, 0.825, 0.4944], ["O", "2i", 0.1706, 0.1787, 0.2984], ["O", "2i", 0.2644, 0.6972, 0.2507], ["O", "2i", 0.2783, 0.5655, 0.759], ["O", "2i", 0.3381, 0.0352, 0.7006]]}}, "notes_on_the_results": {"notes": ["Through its 6 O, Cu shares edges with 4 W, and corners with 4 Sc and 2 W. Through its 6 O, Sc shares corners with 4 Cu and 8 W. Through its 6 O, W shares edges with 2 Cu and 2 W, and corners with 1 Cu and 4 Sc.", "Another structure of this formula, one from the Materials Project in space group C2/c, lies 26 meV per atom below the crystal. That structure has a formation energy of −2.428 eV per atom and 11.4 Å³ per atom, and is listed with 24 atoms in its primitive cell. On its own mesh of k-points, that structure's gap is 1.0 eV in r²SCAN (a full calculation, which looks between those k-points, may find it up to 1 eV narrower, or closed).", "No lower state came from starting with parallel or opposed spins.", "The band gap is indirect, from the zone-boundary point k = (0.5, 0, 0) to the zone-boundary point k = (0, 0.5, 0.5). The least direct gap lies at the zone-boundary point k = (0, 0.5, 0.5). Here k is in the reciprocal axes of the conventional cell."]}, "run_times": {"relaxation_and_ground_state": ["The learned potential PET-MAD, first guess at the structure, which DFT may not use (12 atoms): 12 s on 4 vCPUs (Intel Xeon).", "r²SCAN single point, 4 runs (12 atoms): from 8 s (48 k-points, light settings) to 15 s (48 k-points, spin-polarised, light settings) on 4 vCPUs (AMD EPYC), summing to 46 s.", "r²SCAN single point (12 atoms, 336 k-points): 11 s on 16 vCPUs (AMD EPYC).", "r²SCAN relaxation (12 atoms, 64 k-points, 6 steps): 12 s on 16 vCPUs (AMD EPYC).", "r²SCAN single point with band energies (12 atoms, 64 k-points, bands at 260 k-points): 12 s on 16 vCPUs (AMD EPYC).", "r²SCAN single point with band energies, 2 runs (12 atoms, 64 k-points): 11 s (bands at 30 k-points) and 13 s (bands at 61 k-points) on 4 vCPUs (AMD EPYC).", "r²SCAN+SOC single point with band energies (12 atoms, 48 k-points, bands at 14 k-points): 12 s on 16 vCPUs (AMD EPYC).", "Together these used 18 vCPU-minutes."]}}